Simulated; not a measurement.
{"formula": "Si", "space_group": "Fd-3m", "property": "the band gap in LAK, TASK, mTASK or HLE17, semilocal stand-ins for a hybrid", "method": {"name": "a meta-GGA made for gaps, starting from the crystal as relaxed in r²SCAN", "program": "VASP 6.6.1", "settings": {"functional": "TASK"}, "run_in": "TASK", "in_general": "Each meta-GGA is self-consistent on the ground state's structure and magnetic order, without spin–orbit coupling. In our tests against measured gaps, mean errors for s–p semiconductors and wide-gap insulators were: TASK +0.1 and −0.5 eV, mTASK +0.4 and +0.5, LAK −0.2 and −2.4, HLE17 −0.3 and −1.7, and r²SCAN −0.6 and −2.5. All were low for oxides with empty d shells, and TASK averaged −0.7 in oxides and fluorides. VASP gives the levels, and our own scripts find the band edges. Any check in GPAW calls Libxc through a wrapper of our own for LAK and HLE17, and makes some of its PAW files afresh."}, "structure": {"origin_choice": 2, "cell": {"a": 5.444}, "sites": [["Si", "8a", 0.125, 0.125, 0.125]], "relaxed_in": "r²SCAN", "starting_structure": "a measured one from the Crystallography Open Database"}, "values": {"band_gap_in_TASK_in_eV": 1.02, "excess_of_the_least_direct_gap_over_the_band_gap_in_TASK_in_eV": 1.75}, "notes_on_the_results": {"notes": ["Band gap in TASK, by VASP, on the structure that r²SCAN gave: 1.02 eV, indirect, from Γ to a point near k = (0.82, 0, 0). The least direct gap is 2.78 eV, at Γ. Here k is in the reciprocal axes of the conventional cell.", "Band gap in r²SCAN itself, by our DFT code in the ground state: 0.77 eV, indirect, from Γ to a point near k = (0.86, 0, 0)."]}, "run_times": {"this_calculation": ["VASP, TASK ground state and band-edge search (2 atoms, 432 k-points): 21 s on 16 vCPUs (AMD EPYC)."]}}